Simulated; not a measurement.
{"conductor": "Ru (hcp)", "grain_boundary": "asymmetric 70° boundary (10 -6 -4 1)/(8 -6 -2 -9)", "guest": "H", "series": ["One H atom in each repeat of the asymmetric 70° boundary (10 -6 -4 1)/(8 -6 -2 -9) of Ru (hcp)"], "method_of_the_energies": "Plane-wave PAW DFT in our DFT code, at 0 K, without vibrations or spin–orbit coupling. The periodic cell has 238 atoms, and two boundaries about 16 Å apart, which an inversion makes alike. r²SCAN relaxed its atoms (to 0.015 eV/Å, on a coarser mesh, and without the program's test for saddles) and its third vector. The energies are single points on a mesh of 20 k-points in the whole zone, in a single layer along the normal, with a Gaussian smearing of 0.15 eV extrapolated to none, and with the search for lower electronic states on. Those in PBEsol and RPBE are on r²SCAN's structures, scaled evenly to each method's own bulk volume. The plane waves fade out smoothly around 540 eV in r²SCAN, 510 eV in PBEsol and 510 eV in RPBE. The segregation energy is the cost of moving the guest to the boundary from the perfect crystal, so a negative one favours the boundary. In the perfect crystal the guest has the lowest of 3 forms that r²SCAN relaxed, in holes that a learned potential proposed or in an atom's place. That cell is fixed, and has 144 sites and 66 k-points. Any of the host's atoms that are gained or lost count at the bulk's energy. The clean boundary has the same cutoffs and k-points.", "method_of_the_resistance": "Landauer transmission at zero bias between two semi-infinite perfect crystals, from plane-wave PAW DFT in our DFT code, in r²SCAN, PBEsol and LAK (the meta-GGA of Lebeda, Aschebrock and Kümmel), all on one structure. The junction's potential comes from a slab of 344 atoms, with about 15 Å or more of each crystal, k-points that span 38 Å or more, a Gaussian smearing of 0.1 eV and no search for lower electronic states. Each crystal's potential comes from a bulk run of its own. The plane waves fade out smoothly around 540 eV in r²SCAN, 510 eV in PBEsol and 570 eV in LAK. The conductance per area, G, is averaged over the electrons' energies at 300 K, with the atoms at rest, and is summed over 52 inequivalent k-points in r²SCAN, on a fixed mesh of 10×10. With G₁ and G₂ the perfect crystals' ballistic conductances, the specific resistance is 1/G − (1/G₁ + 1/G₂)/2, a formula that takes the arriving electrons' directions to be randomised. 1 fΩ m² is 10⁻¹⁵ Ω m². The junction is one boundary of the periodic cell, cut midway to the next on each side, and not relaxed again. The program's second, refined self-consistent run was left out.", "structure_found_by": "The clean boundary is the lowest that r²SCAN relaxed after a search on learned potentials. The learned potential PET-MAD relaxed one H atom in each of 152 of the boundary's holes, which gave 112 unlike sites that lie within 4 Å of its plane and beside a disturbed atom. This series takes that potential's three lowest, and others spread evenly over its ranks. This one was number 2 from the lowest, and r²SCAN relaxed it, with no annealing. The guests repeat with the cell.", "tests": "For three lone O and C atoms at such boundaries in Ru and Cu, finer meshes at the boundary changed the segregation energy by at most 0.025 eV (2.5%). A finer sum over k-points, with 15 Å of each crystal in place of 11, changed the added resistance by at most 3% of itself. Thicker grains weren't tested with a guest. Without one, grains about 1.7 times as thick changed the resistance by 7% in MoSi2, by 4% in Cu and by under 2% in seven other conductors. On 15 ordered grain boundaries in 11 conductors, 25 Å of each crystal in the slab changed the resistance by at most 0.5%. As a second code, SIESTA with TBtrans repeated 21 of our smaller general boundaries and faults in PBEsol, on the same structures and by the same formula. Of those, 9 had guests, and all were drawn at random. Our DFT code's whole resistance differed from SIESTA's by a median 0.9%, and by at most 19%.", "lab_check": "We found no usable measurement of what a known amount of an impurity adds to a boundary's resistance. On elemental metals' clean boundaries this method missed its lab check, as in earlier studies, since real polycrystals resisted up to several times as much. These energies haven't been compared with measurements.", "geometry": {"chosen": "At random, from the boundaries with unlike planes on the two sides that fit a small periodic cell, are turned by over 15° and lie over 10° from a symmetric one. It stands for a general boundary, but isn't a draw from a real film's.", "lower grain": {"plane": "(10 -6 -4 1)", "along_x": "[0 -1 1 -2]"}, "upper grain": {"plane": "(8 -6 -2 -9)", "along_x": "[-2 -5 7 0]"}, "disorientation_deg": 70, "that_smallest_equivalent_rotation's_axis_from_the_boundary's_normal_deg": 36, "largest_strain_of_either_grain_in_the_plane_percent": 0.14, "r²SCAN_lattice_constants_A": [2.704, 2.704, 4.262]}, "guests_per_nm2": 0.99, "segregation_energy_eV": {"r²SCAN": -0.32, "PBEsol": -0.35, "RPBE": -0.3}, "resistance": {"r²SCAN": {"specific_resistance_fOhm_m2": 0.758, "conductance_per_fOhm_m2": 0.7184, "perfect_crystal's_ballistic_conductance_per_fOhm_m2": {"lower grain": 1.48, "upper grain": 1.69}, "percent_of_channels_reflected": {"lower grain": 51.6, "upper grain": 57.4}, "percent_that_must_reflect_for_want_of_a_channel_at_the_same_wavevector_of_this_cell": {"lower grain": 0.0, "upper grain": 12.0}, "change_in_the_resistance_on_every_other_k_point_percent": 0.3}, "PBEsol": {"specific_resistance_fOhm_m2": 0.76, "conductance_per_fOhm_m2": 0.716, "perfect_crystal's_ballistic_conductance_per_fOhm_m2": {"lower grain": 1.48, "upper grain": 1.68}, "percent_of_channels_reflected": {"lower grain": 51.5, "upper grain": 57.4}, "percent_that_must_reflect_for_want_of_a_channel_at_the_same_wavevector_of_this_cell": {"lower grain": 0.0, "upper grain": 13.0}, "change_in_the_resistance_on_every_other_k_point_percent": 0.0}, "LAK": {"specific_resistance_fOhm_m2": 0.765, "conductance_per_fOhm_m2": 0.7151, "perfect_crystal's_ballistic_conductance_per_fOhm_m2": {"lower grain": 1.48, "upper grain": 1.69}, "percent_of_channels_reflected": {"lower grain": 51.8, "upper grain": 57.6}, "percent_that_must_reflect_for_want_of_a_channel_at_the_same_wavevector_of_this_cell": {"lower grain": 0.0, "upper grain": 12.0}, "change_in_the_resistance_on_every_other_k_point_percent": 0.4}}, "its_range_across_methods_as_percent_of_their_mean": 0.9, "resistivity_that_one_such_boundary_across_a_line_every_10_nm_would_add_uOhm_cm": {"r²SCAN": 7.58, "PBEsol": 7.6, "LAK": 7.65}, "the_clean_boundary": {"r²SCAN_energy_J_m2": 2.21, "specific_resistance_fOhm_m2": {"r²SCAN": 0.76, "PBEsol": 0.763, "LAK": 0.765}}, "added_resistance": {"fOhm_m2": {"r²SCAN": -0.001, "PBEsol": -0.003, "LAK": 0.0}, "as_percent_of_the_clean": {"r²SCAN": -0.2, "PBEsol": -0.3, "LAK": 0.0}, "agreement": "It's within our margin of 1.5% in every method.", "fOhm_m2_on_every_other_k_point": {"r²SCAN": -0.002, "PBEsol": -0.003, "LAK": 0.0}}, "the_boundary": {"about": "In r²SCAN, against the perfect crystal with as many atoms. An atom is disturbed if its dozen or so nearest neighbours lie, as a root mean square, over 0.26 Å from their places on either side. Those counts, the distances and the holes are of the host's atoms alone. A guest's neighbours reach to 1.25 times its shortest bond to another element, allowing for the atoms' sizes.", "guests": [{"height_over_the_boundary's_plane_A": 1.6, "neighbours_A": [["Ru", 1.89], ["Ru", 1.91], ["Ru", 1.97], ["Ru", 2.01], ["Ru", 2.16]], "Voronoi_volume_A3": 9.2, "Bader_charge_e": -0.19}], "the_guest_in_the_bulk": {"sort": "an added atom", "neighbours_A": [["Ru", 1.93], ["Ru", 1.93], ["Ru", 1.93], ["Ru", 1.93], ["Ru", 1.93], ["Ru", 1.93]], "Voronoi_volume_A3": 7.2, "Bader_charge_e": -0.23}, "farthest_that_a_host_atom_moved_A": 0.09, "with_the_guests": {"repeat's_area_A2": 100.7, "excess_volume_A3_per_A2": 0.29, "disturbed_atoms_per_nm2": 37.7, "thickness_of_their_layer_A": 6.9, "change_in_pairs_within_3.24_A_per_nm2": {"Ru–Ru": -14.9}, "shortest_distances_A": {"Ru–Ru": {"here": 2.39, "in_the_bulk": 2.64}}, "roomiest_hole's_distance_to_its_atoms_A": {"here": 2.14, "in_the_bulk": 1.89}}, "clean": {"repeat's_area_A2": 100.7, "excess_volume_A3_per_A2": 0.29, "disturbed_atoms_per_nm2": 38.7, "thickness_of_their_layer_A": 6.9, "change_in_pairs_within_3.24_A_per_nm2": {"Ru–Ru": -16.9}, "shortest_distances_A": {"Ru–Ru": {"here": 2.39, "in_the_bulk": 2.64}}, "roomiest_hole's_distance_to_its_atoms_A": {"here": 2.11, "in_the_bulk": 1.89}}}, "structure": {"repeat_in_the_plane_A": [[9.7382, 0.0, 0.0], [4.1066, 10.3436, 0.0]], "lower_crystal": {"fills_the_heights_below_A": -0.134, "vectors_A": [[-9.7382, 0.0, 0.0], [-4.1066, -10.3436, 0.0], [-3.7427, -2.0334, 0.2681]], "atoms_A": [["Ru", 5.054, 1.687, -1.586], ["Ru", 3.558, 0.169, -0.022]]}, "atoms_between_A": [["Ru", 3.566, 0.166, -0.026], ["Ru", 10.279, 10.178, 0.026], ["Ru", 3.911, 8.486, 0.29], ["Ru", 6.545, 8.134, 0.322], ["Ru", 9.913, 6.443, 0.537], ["Ru", 2.799, 6.114, 0.568], ["Ru", 6.177, 4.415, 0.779], ["Ru", 8.797, 4.069, 0.799], ["Ru", 2.448, 2.376, 1.021], ["Ru", 5.062, 2.043, 1.079], ["Ru", 8.416, 0.347, 1.31], ["Ru", 1.318, 0.011, 1.345], ["Ru", 8.787, 8.668, 1.613], ["Ru", 11.404, 8.318, 1.67], ["Ru", 5.031, 6.625, 1.889], ["Ru", 7.657, 6.282, 1.924], ["Ru", 11.056, 4.586, 2.092], ["Ru", 3.934, 4.248, 2.139], ["Ru", 9.94, 2.194, 2.389], ["Ru", 7.307, 2.549, 2.403], ["Ru", 3.552, 0.507, 2.662], ["Ru", 6.166, 0.194, 2.705], ["Ru", 3.914, 8.856, 2.923], ["Ru", 6.508, 8.492, 2.985], ["Ru", 9.933, 6.804, 3.239], ["Ru", 2.796, 6.496, 3.276], ["Ru", 8.819, 4.406, 3.434], ["Ru", 6.18, 4.758, 3.486], ["Ru", 2.451, 2.7, 3.716], ["Ru", 5.058, 2.386, 3.741], ["Ru", 8.396, 0.7, 3.94], ["Ru", 1.339, 0.344, 4.009], ["Ru", 8.84, 9.0, 4.235], ["Ru", 11.417, 8.705, 4.396], ["Ru", 7.622, 6.65, 4.541], ["Ru", 5.024, 7.045, 4.636], ["Ru", 3.933, 4.628, 4.749], ["Ru", 11.016, 4.898, 4.754], ["Ru", 9.967, 2.525, 4.975], ["Ru", 7.294, 2.904, 5.073], ["Ru", 3.578, 0.812, 5.377], ["Ru", 6.168, 0.498, 5.496], ["Ru", 9.781, 7.243, 5.944], ["Ru", 8.77, 4.863, 5.962], ["Ru", 6.925, 8.718, 5.972], ["Ru", 12.291, 6.801, 5.991], ["Ru", 6.144, 5.237, 6.222], ["Ru", 5.006, 2.85, 6.254], ["Ru", 8.644, 0.24, 6.417], ["Ru", 2.349, 2.901, 6.486], ["Ru", 1.376, 0.37, 6.601], ["Ru", 4.38, 8.456, 6.681], ["Ru", 3.674, 4.985, 7.172], ["Ru", 11.35, 8.797, 7.339], ["Ru", 9.493, 2.507, 7.348], ["Ru", 10.796, 4.967, 7.436], ["Ru", 6.964, 1.93, 7.671], ["Ru", 7.703, 6.9, 7.761], ["Ru", 8.853, 9.352, 7.93], ["Ru", 7.944, 4.343, 8.147], ["Ru", 4.213, 1.591, 8.178], ["Ru", 5.134, 6.61, 8.466], ["Ru", 6.206, 8.982, 8.517], ["H", 9.27, 7.595, 8.566], ["Ru", 5.485, 3.955, 8.583], ["Ru", 1.648, 1.365, 8.798], ["Ru", 12.178, 6.333, 9.003], ["Ru", 2.754, 3.643, 9.073], ["Ru", 8.796, 0.922, 9.238], ["Ru", 3.575, 8.648, 9.241], ["Ru", 9.533, 5.899, 9.532], ["Ru", 9.943, 3.305, 9.678], ["Ru", 6.152, 0.529, 9.707], ["Ru", 10.684, 8.329, 9.792], ["Ru", 6.901, 5.553, 10.096], ["Ru", 7.293, 2.851, 10.165], ["Ru", 3.548, 0.135, 10.27], ["Ru", 8.025, 7.928, 10.302], ["Ru", 4.298, 5.188, 10.58], ["Ru", 4.67, 2.509, 10.652], ["Ru", 5.048, 10.158, 10.814], ["Ru", 5.423, 7.57, 10.883], ["Ru", 11.438, 4.836, 11.148], ["Ru", 2.074, 2.174, 11.24], ["Ru", 12.154, 9.783, 11.377], ["Ru", 12.543, 7.204, 11.432], ["Ru", 8.798, 4.447, 11.684], ["Ru", 9.179, 1.796, 11.725], ["Ru", 9.521, 9.418, 11.913], ["Ru", 9.919, 6.825, 11.964], ["Ru", 6.175, 4.068, 12.214], ["Ru", 6.54, 1.429, 12.243], ["Ru", 6.918, 9.058, 12.441], ["Ru", 7.301, 6.461, 12.5], ["Ru", 3.565, 3.702, 12.744], ["Ru", 3.934, 1.076, 12.785], ["Ru", 4.294, 8.696, 13.001], ["Ru", 4.678, 6.085, 13.032], ["Ru", 10.665, 3.335, 13.28], ["Ru", 1.308, 0.708, 13.318], ["Ru", 11.412, 8.328, 13.534], ["Ru", 11.793, 5.713, 13.581], ["Ru", 8.044, 2.956, 13.804], ["Ru", 8.425, 0.337, 13.854], ["Ru", 8.794, 7.957, 14.071], ["Ru", 9.17, 5.346, 14.119], ["Ru", 5.426, 2.594, 14.346], ["Ru", 9.91, 10.317, 14.386], ["Ru", 6.171, 7.591, 14.604], ["Ru", 6.547, 4.975, 14.652], ["Ru", 2.808, 2.227, 14.879], ["Ru", 7.288, 9.947, 14.918], ["Ru", 3.552, 7.215, 15.14], ["Ru", 3.928, 4.604, 15.189], ["Ru", 9.92, 1.857, 15.416], ["Ru", 4.667, 9.588, 15.461], ["Ru", 10.665, 6.851, 15.679], ["Ru", 11.043, 4.236, 15.722], ["Ru", 7.301, 1.49, 15.956], ["Ru", 11.785, 9.216, 15.998]], "upper_crystal": {"fills_the_heights_above_A": 16.104, "vectors_A": [[-9.7382, 0.0, 0.0], [-4.1066, -10.3436, 0.0], [0.7426, 4.988, 0.2679]], "atoms_A": [["Ru", 8.043, 6.479, 16.216], ["Ru", 8.421, 3.863, 16.26]]}}, "run_times": ["relaxations of the guest in the boundary's holes, on the learned potential PET-MAD (238 atoms): 523 s on 32 vCPUs (Intel Xeon).", "r²SCAN relaxation of the boundary with its guest, in our DFT code (238 atoms): 260 s on 32 vCPUs (AMD EPYC).", "r²SCAN single points of the grains' perfect crystals, in our DFT code, 2 runs (2 atoms): 10 to 12 s each on one H200.", "r²SCAN relaxation of the clean boundary, in our DFT code (236 atoms): 16 s on one H200.", "relaxations of the guest in the perfect crystal's holes, on the learned potential PET-MAD (145 atoms): 96 s on 32 vCPUs (AMD EPYC).", "r²SCAN relaxation of the guest in the perfect crystal, in our DFT code, 3 runs (144 to 145 atoms): 14 to 18 s each on one H200.", "r²SCAN single point of the perfect supercell, in our DFT code (144 atoms): 56 s on 16 vCPUs (AMD EPYC).", "r²SCAN single point of the guest in the perfect crystal, in our DFT code (145 atoms): 90 s on one H200.", "r²SCAN single point of the perfect supercell, in our DFT code (144 atoms): 72 s on one H200.", "PBEsol relaxation of the bulk, in our DFT code (2 atoms): 8 s on 16 vCPUs (AMD EPYC).", "PBEsol single point of the guest in the perfect crystal, in our DFT code (145 atoms): 52 s on one H200.", "PBEsol single point of the perfect supercell, in our DFT code (144 atoms): 40 s on one H200.", "RPBE relaxation of the bulk, in our DFT code (2 atoms): 9 s on 16 vCPUs (AMD EPYC).", "RPBE single point of the guest in the perfect crystal, in our DFT code (145 atoms): 69 s on one H200.", "RPBE single point of the perfect supercell, in our DFT code (144 atoms): 44 s on one H200.", "r²SCAN single point of the bicrystal with its guests, in our DFT code (238 atoms): 96 s on one H100.", "PBEsol single point of the bicrystal with its guests, in our DFT code (238 atoms): 49 s on one H100.", "PBEsol single points of the grains' perfect crystals, in our DFT code (2 atoms): 13 s on one H200.", "RPBE single point of the bicrystal with its guests, in our DFT code (238 atoms): 53 s on one H100.", "RPBE single points of the grains' perfect crystals, in our DFT code (2 atoms): 9 s on one H200.", "r²SCAN single point of the bicrystal, in our DFT code (236 atoms): 90 s on one H200.", "PBEsol single point of the bicrystal, in our DFT code (236 atoms): 50 s on one H200.", "RPBE single point of the bicrystal, in our DFT code (236 atoms): 46 s on one H200.", "r²SCAN transmission in our DFT code (344 atoms): 338 s on one H100.", "PBEsol transmission in our DFT code (344 atoms): 328 s on one H100.", "LAK transmission in our DFT code (344 atoms): 418 s on one H100.", "r²SCAN transmission in our DFT code (343 atoms): 297 s on one H200.", "PBEsol transmission in our DFT code (343 atoms): 279 s on one H200.", "LAK transmission in our DFT code (343 atoms): 324 s on one H200.", "r²SCAN relaxation of the boundary with its guests taken out again, in our DFT code (236 atoms): 495 s on 32 vCPUs (AMD EPYC 9755)."]}